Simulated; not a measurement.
{"material": "amorphous Mg₂Ta₂O₇ on 4H-SiC", "family": "amorphous insulators on GaN and silicon carbide", "design": {"channel": "4H-SiC", "host": "Ta", "guest": "Mg", "share": 0.5, "nitrogen": 0}, "what": "one periodic stack of amorphous Mg₂Ta₂O₇ and 4H-SiC(0001), with two interfaces", "formula": "Mg18Ta18C120H24O75Si120", "method": "Quenched from the melt with the learned potential PET-MAD, and partly relaxed in r²SCAN with the channel's inner planes held. The barriers use this stack's line-up, HSE06 edges for the channel, and dielectric-dependent PBE0 edges for the vibrating glass. The channel is two mirrored halves, whose backs are capped with hydrogen and face each other across a gap.", "check_against_measurements": {"summary": "Barriers for holes were compared with 18 photoemission values from three groups, mostly of simple oxides on GaN. A change of insulator within one group's values was 0.63 eV off, against 1.03 eV for predicting no change, but among the metal oxides alone it was hardly better than predicting no change. Barriers for electrons failed the same check (1.6 eV off, no better than no change), and oxynitrides, the interface's own dipole and the other properties are unchecked.", "properties": {"barrier for holes": {"bar": "missed, with an error in a change of 0.63 eV, where 0.5 was allowed and predicting no change gives 1.03", "least_change_taken_as_resolved": "0.65 eV"}}, "failed": {"barrier for electrons": "an error in a change of 1.63 eV, against a bar of 0.50 and 1.60 for predicting no change"}}, "known_limit": "Against 12 measured cases on GaN and SiC, ten of this method's conduction edges were within about 0.8 eV, as often high as low. MgO's was about 3 eV too low, and that of an oxide of Al and Ti 1.5 eV too high. So a change in the barrier for electrons between insulators was no better than predicting none.", "caveats": ["By our own rule, a cell is partly crystallised if its cations' strongest Bragg peak is over half a perfect crystal's. Glassy ones have 0.15 to 0.4 of it, and some lie between.", "The hybrid's gaps of these glasses can miss those of real films by about 2 eV either way. Silica's is 9.9 eV against a measured 8.9 (Afanas'ev and Stesmans, 2000), and MgO's barriers on GaN are 2.3 eV for holes and 0.1 for electrons, against a measured 1.2 and 2.8 (Supardan and colleagues, 2019)."], "quench_ps": 13.8, "partly_crystallised": false, "strongest_bragg_peak_of_the_cations": 0.295, "barriers_ev": {"electrons": 0.791, "holes": 2.363}, "r2scan_gap_at_one_k_point_ev": 2.531, "largest_force_left_ev_angstrom": 0.068, "structure_from_learned_potential": {"lattice_angstrom": [[9.228, 5.328, 0.0], [-9.228, 5.328, 0.0], [0.0, 0.0, 43.57]], "sites_fractional": [["Si", 0.9984, 0.4978, 0.6298], ["Si", 0.1677, 0.8355, 0.6299], ["Si", 0.9974, 0.9997, 0.6245], ["Si", 0.1621, 0.3293, 0.63], ["Si", 0.3336, 0.6671, 0.6285], ["Si", 0.324, 0.1654, 0.6305], ["Si", 0.4999, 0.5045, 0.6295], ["Si", 0.6668, 0.8383, 0.629], ["Si", 0.497, 0.0043, 0.6304], ["Si", 0.6635, 0.3368, 0.6288], ["Si", 0.8338, 0.668, 0.6298], ["Si", 0.8291, 0.1689, 0.6279], ["C", 0.1659, 0.6665, 0.6153], ["C", 0.3319, 0.0027, 0.6151], ["C", 0.1649, 0.168, 0.6132], ["C", 0.3314, 0.499, 0.6153], ["C", 0.4991, 0.8369, 0.6153], ["C", 0.4954, 0.3347, 0.6158], ["C", 0.6674, 0.6704, 0.6153], ["C", 0.8292, 0.0018, 0.6135], ["C", 0.6623, 0.1693, 0.6146], ["C", 0.8323, 0.5009, 0.6151], ["C", 0.9991, 0.8309, 0.6142], ["C", 0.9983, 0.3329, 0.6145], ["Si", 0.1665, 0.6666, 0.5716], ["Si", 0.3332, 0.0006, 0.5717], ["Si", 0.1672, 0.1675, 0.5707], ["Si", 0.3328, 0.4994, 0.5715], ["Si", 0.4998, 0.8342, 0.5715], ["Si", 0.4988, 0.3333, 0.5717], ["Si", 0.6669, 0.6674, 0.5715], ["Si", 0.8321, 0.0003, 0.5706], ["Si", 0.6655, 0.1672, 0.5712], ["Si", 0.8333, 0.5001, 0.5715], ["Si", 0.9999, 0.832, 0.571], ["Si", 0.9999, 0.3333, 0.5713], ["C", 0.1667, 0.5, 0.5569], ["C", 0.3333, 0.8333, 0.5569], ["C", 0.1667, 1.0, 0.5569], ["C", 0.3333, 0.3333, 0.5569], ["C", 0.5, 0.6667, 0.5569], ["C", 0.5, 0.1667, 0.5569], ["C", 0.6667, 0.5, 0.5569], ["C", 0.8333, 0.8333, 0.5569], ["C", 0.6667, 1.0, 0.5569], ["C", 0.8333, 0.3333, 0.5569], ["C", 0.0, 0.6667, 0.5569], ["C", 0.0, 0.1667, 0.5569], ["Si", 0.1667, 0.5, 0.5134], ["Si", 0.3333, 0.8333, 0.5134], ["Si", 0.1667, 1.0, 0.5134], ["Si", 0.3333, 0.3333, 0.5134], ["Si", 0.5, 0.6667, 0.5134], ["Si", 0.5, 0.1667, 0.5134], ["Si", 0.6667, 0.5, 0.5134], ["Si", 0.8333, 0.8333, 0.5134], ["Si", 0.6667, 1.0, 0.5134], ["Si", 0.8333, 0.3333, 0.5134], ["Si", 0.0, 0.6667, 0.5134], ["Si", 0.0, 0.1667, 0.5134], ["C", 0.1667, 0.6667, 0.4989], ["C", 0.3333, 0.0, 0.4989], ["C", 0.1667, 0.1667, 0.4989], ["C", 0.3333, 0.5, 0.4989], ["C", 0.5, 0.8333, 0.4989], ["C", 0.5, 0.3333, 0.4989], ["C", 0.6667, 0.6667, 0.4989], ["C", 0.8333, 0.0, 0.4989], ["C", 0.6667, 0.1667, 0.4989], ["C", 0.8333, 0.5, 0.4989], ["C", 0.0, 0.8333, 0.4989], ["C", 0.0, 0.3333, 0.4989], ["Si", 0.1667, 0.6667, 0.4556], ["Si", 0.3333, 0.0, 0.4556], ["Si", 0.1667, 0.1667, 0.4556], ["Si", 0.3333, 0.5, 0.4556], ["Si", 0.5, 0.8333, 0.4556], ["Si", 0.5, 0.3333, 0.4556], ["Si", 0.6667, 0.6667, 0.4556], ["Si", 0.8333, 0.0, 0.4556], ["Si", 0.6667, 0.1667, 0.4556], ["Si", 0.8333, 0.5, 0.4556], ["Si", 0.0, 0.8333, 0.4556], ["Si", 0.0, 0.3333, 0.4556], ["C", 1.0, 0.5, 0.4413], ["C", 0.1667, 0.8333, 0.4413], ["C", 0.0, 0.0, 0.4413], ["C", 0.1667, 0.3333, 0.4413], ["C", 0.3333, 0.6667, 0.4413], ["C", 0.3333, 0.1667, 0.4413], ["C", 0.5, 0.5, 0.4413], ["C", 0.6667, 0.8333, 0.4413], ["C", 0.5, 1.0, 0.4413], ["C", 0.6667, 0.3333, 0.4413], ["C", 0.8333, 0.6667, 0.4413], ["C", 0.8333, 0.1667, 0.4413], ["Si", 1.0, 0.5, 0.3978], ["Si", 0.1667, 0.8333, 0.3978], ["Si", 0.0, 0.0, 0.3978], ["Si", 0.1667, 0.3333, 0.3978], ["Si", 0.3333, 0.6667, 0.3978], ["Si", 0.3333, 0.1667, 0.3978], ["Si", 0.5, 0.5, 0.3978], ["Si", 0.6667, 0.8333, 0.3978], ["Si", 0.5, 1.0, 0.3978], ["Si", 0.6667, 0.3333, 0.3978], ["Si", 0.8333, 0.6667, 0.3978], ["Si", 0.8333, 0.1667, 0.3978], ["C", 0.1667, 0.6667, 0.3833], ["C", 0.3333, 0.0, 0.3833], ["C", 0.1667, 0.1667, 0.3833], ["C", 0.3333, 0.5, 0.3833], ["C", 0.5, 0.8333, 0.3833], ["C", 0.5, 0.3333, 0.3833], ["C", 0.6667, 0.6667, 0.3833], ["C", 0.8333, 0.0, 0.3833], ["C", 0.6667, 0.1667, 0.3833], ["C", 0.8333, 0.5, 0.3833], ["C", 0.0, 0.8333, 0.3833], ["C", 0.0, 0.3333, 0.3833], ["H", 0.1667, 0.6667, 0.3588], ["H", 0.3333, 0.0, 0.3588], ["H", 0.1667, 0.1667, 0.3588], ["H", 0.3333, 0.5, 0.3588], ["H", 0.5, 0.8333, 0.3588], ["H", 0.5, 0.3333, 0.3588], ["H", 0.6667, 0.6667, 0.3588], ["H", 0.8333, 0.0, 0.3588], ["H", 0.6667, 0.1667, 0.3588], ["H", 0.8333, 0.5, 0.3588], ["H", 0.0, 0.8333, 0.3588], ["H", 0.0, 0.3333, 0.3588], ["Si", 0.9995, 0.4974, 0.0013], ["Si", 0.1667, 0.8363, 0.9995], ["Si", 0.9988, 0.9982, 0.9989], ["Si", 0.1673, 0.3354, 0.9978], ["Si", 0.3356, 0.6669, 0.9985], ["Si", 0.3351, 0.1685, 0.9999], ["Si", 0.4978, 0.5002, 1.0], ["Si", 0.6673, 0.839, 0.0002], ["Si", 0.4983, 0.9993, 0.0006], ["Si", 0.6645, 0.336, 0.0006], ["Si", 0.8355, 0.6679, 0.0001], ["Si", 0.8366, 0.1679, 0.0003], ["C", 0.1674, 0.6682, 0.0129], ["C", 0.333, 0.0013, 0.0144], ["C", 0.1664, 0.1661, 0.0127], ["C", 0.3334, 0.501, 0.0143], ["C", 0.499, 0.8342, 0.0147], ["C", 0.499, 0.3345, 0.0147], ["C", 0.6671, 0.6683, 0.013], ["C", 0.8358, 0.0015, 0.0148], ["C", 0.6669, 0.1682, 0.0132], ["C", 0.8325, 0.5002, 0.0148], ["C", 0.0004, 0.834, 0.0142], ["C", 0.0012, 0.3332, 0.0149], ["Si", 0.1671, 0.6671, 0.0572], ["Si", 0.3329, 0.0001, 0.0578], ["Si", 0.1664, 0.1666, 0.057], ["Si", 0.3332, 0.5002, 0.0574], ["Si", 0.4996, 0.8332, 0.0578], ["Si", 0.4995, 0.3335, 0.058], ["Si", 0.6665, 0.6669, 0.0573], ["Si", 0.8342, 0.0004, 0.0578], ["Si", 0.6668, 0.167, 0.0575], ["Si", 0.833, 0.5, 0.058], ["Si", 0.0001, 0.8337, 0.0577], ["Si", 0.0006, 0.3331, 0.0578], ["C", 0.1667, 0.5, 0.0721], ["C", 0.3333, 0.8333, 0.0721], ["C", 0.1667, 1.0, 0.0721], ["C", 0.3333, 0.3333, 0.0721], ["C", 0.5, 0.6667, 0.0721], ["C", 0.5, 0.1667, 0.0721], ["C", 0.6667, 0.5, 0.0721], ["C", 0.8333, 0.8333, 0.0721], ["C", 0.6667, 1.0, 0.0721], ["C", 0.8333, 0.3333, 0.0721], ["C", 0.0, 0.6667, 0.0721], ["C", 0.0, 0.1667, 0.0721], ["Si", 0.1667, 0.5, 0.1156], ["Si", 0.3333, 0.8333, 0.1156], ["Si", 0.1667, 1.0, 0.1156], ["Si", 0.3333, 0.3333, 0.1156], ["Si", 0.5, 0.6667, 0.1156], ["Si", 0.5, 0.1667, 0.1156], ["Si", 0.6667, 0.5, 0.1156], ["Si", 0.8333, 0.8333, 0.1156], ["Si", 0.6667, 1.0, 0.1156], ["Si", 0.8333, 0.3333, 0.1156], ["Si", 0.0, 0.6667, 0.1156], ["Si", 0.0, 0.1667, 0.1156], ["C", 0.1667, 0.6667, 0.1301], ["C", 0.3333, 0.0, 0.1301], ["C", 0.1667, 0.1667, 0.1301], ["C", 0.3333, 0.5, 0.1301], ["C", 0.5, 0.8333, 0.1301], ["C", 0.5, 0.3333, 0.1301], ["C", 0.6667, 0.6667, 0.1301], ["C", 0.8333, 0.0, 0.1301], ["C", 0.6667, 0.1667, 0.1301], ["C", 0.8333, 0.5, 0.1301], ["C", 0.0, 0.8333, 0.1301], ["C", 0.0, 0.3333, 0.1301], ["Si", 0.1667, 0.6667, 0.1734], ["Si", 0.3333, 0.0, 0.1734], ["Si", 0.1667, 0.1667, 0.1734], ["Si", 0.3333, 0.5, 0.1734], ["Si", 0.5, 0.8333, 0.1734], ["Si", 0.5, 0.3333, 0.1734], ["Si", 0.6667, 0.6667, 0.1734], ["Si", 0.8333, 0.0, 0.1734], ["Si", 0.6667, 0.1667, 0.1734], ["Si", 0.8333, 0.5, 0.1734], ["Si", 0.0, 0.8333, 0.1734], ["Si", 0.0, 0.3333, 0.1734], ["C", 1.0, 0.5, 0.1877], ["C", 0.1667, 0.8333, 0.1877], ["C", 0.0, 0.0, 0.1877], ["C", 0.1667, 0.3333, 0.1877], ["C", 0.3333, 0.6667, 0.1877], ["C", 0.3333, 0.1667, 0.1877], ["C", 0.5, 0.5, 0.1877], ["C", 0.6667, 0.8333, 0.1877], ["C", 0.5, 1.0, 0.1877], ["C", 0.6667, 0.3333, 0.1877], ["C", 0.8333, 0.6667, 0.1877], ["C", 0.8333, 0.1667, 0.1877], ["Si", 1.0, 0.5, 0.2312], ["Si", 0.1667, 0.8333, 0.2312], ["Si", 0.0, 0.0, 0.2312], ["Si", 0.1667, 0.3333, 0.2312], ["Si", 0.3333, 0.6667, 0.2312], ["Si", 0.3333, 0.1667, 0.2312], ["Si", 0.5, 0.5, 0.2312], ["Si", 0.6667, 0.8333, 0.2312], ["Si", 0.5, 1.0, 0.2312], ["Si", 0.6667, 0.3333, 0.2312], ["Si", 0.8333, 0.6667, 0.2312], ["Si", 0.8333, 0.1667, 0.2312], ["C", 0.1667, 0.6667, 0.2456], ["C", 0.3333, 0.0, 0.2456], ["C", 0.1667, 0.1667, 0.2456], ["C", 0.3333, 0.5, 0.2456], ["C", 0.5, 0.8333, 0.2456], ["C", 0.5, 0.3333, 0.2456], ["C", 0.6667, 0.6667, 0.2456], ["C", 0.8333, 0.0, 0.2456], ["C", 0.6667, 0.1667, 0.2456], ["C", 0.8333, 0.5, 0.2456], ["C", 0.0, 0.8333, 0.2456], ["C", 0.0, 0.3333, 0.2456], ["H", 0.1667, 0.6667, 0.2702], ["H", 0.3333, 0.0, 0.2702], ["H", 0.1667, 0.1667, 0.2702], ["H", 0.3333, 0.5, 0.2702], ["H", 0.5, 0.8333, 0.2702], ["H", 0.5, 0.3333, 0.2702], ["H", 0.6667, 0.6667, 0.2702], ["H", 0.8333, 0.0, 0.2702], ["H", 0.6667, 0.1667, 0.2702], ["H", 0.8333, 0.5, 0.2702], ["H", 0.0, 0.8333, 0.2702], ["H", 0.0, 0.3333, 0.2702], ["O", 0.0312, 0.9425, 0.7154], ["Ta", 0.3714, 0.203, 0.7539], ["O", 0.0478, 0.4197, 0.7287], ["Ta", 0.716, 0.0172, 0.6994], ["O", 0.1977, 0.7848, 0.8642], ["Mg", 0.3289, 0.8766, 0.7001], ["O", 0.8041, 0.8229, 0.9205], ["O", 0.7436, 0.9501, 0.737], ["O", 0.6622, 0.3534, 0.9623], ["O", 0.2015, 0.1352, 0.8634], ["O", 0.3412, 0.3696, 0.7792], ["O", 0.6849, 0.1567, 0.7188], ["Ta", 0.1752, 0.3764, 0.7519], ["O", 0.931, 0.4517, 0.7833], ["O", 0.3072, 0.1606, 0.6681], ["O", 0.6506, 0.4813, 0.9072], ["Ta", 0.9789, 0.8206, 0.9278], ["Ta", 0.5429, 0.0849, 0.8216], ["O", 0.4601, 0.6822, 0.9008], ["O", 0.2297, 0.2518, 0.7275], ["O", 0.1696, 0.8589, 0.9614], ["O", 0.7385, 0.1912, 0.798], ["O", 0.9837, 0.9797, 0.9606], ["O", 0.524, 0.24, 0.7801], ["O", 0.5931, 0.9971, 0.8499], ["Ta", 0.478, 0.3491, 0.9304], ["O", 0.8136, 0.3414, 0.9087], ["O", 0.2364, 0.5354, 0.7787], ["Mg", 0.0186, 0.0537, 0.8021], ["O", 0.9594, 0.8255, 0.8816], ["O", 0.5185, 0.529, 0.6678], ["O", 0.5218, 0.3509, 0.7195], ["O", 0.7349, 0.5745, 0.8111], ["O", 0.6035, 0.2778, 0.8408], ["Mg", 0.8669, 0.3383, 0.6984], ["O", 0.6555, 0.3453, 0.6673], ["O", 0.9707, 0.6458, 0.9151], ["O", 0.1706, 0.3432, 0.9616], ["Ta", 0.4952, 0.6704, 0.6979], ["O", 0.5016, 0.8423, 0.7116], ["Mg", 0.168, 0.5364, 0.6927], ["Ta", 0.3459, 0.9997, 0.9328], ["O", 0.832, 0.6589, 0.668], ["O", 0.0307, 0.2333, 0.7771], ["O", 0.3384, 0.3606, 0.9086], ["O", 0.9981, 0.486, 0.667], ["Ta", 0.8417, 0.4745, 0.9369], ["O", 0.0517, 0.9025, 0.8237], ["Ta", 0.0403, 0.6161, 0.7562], ["Ta", 0.3432, 0.4774, 0.8157], ["Ta", 0.1365, 0.93, 0.862], ["O", 0.4812, 0.992, 0.9626], ["O", 0.1774, 0.5062, 0.8934], ["Ta", 0.9437, 0.2969, 0.815], ["O", 0.3667, 0.0611, 0.7265], ["O", 0.8529, 0.6653, 0.9623], ["O", 0.357, 0.1732, 0.9615], ["Mg", 0.664, 0.06, 0.7615], ["O", 0.6592, 0.662, 0.7174], ["O", 0.8425, 0.1613, 0.9628], ["O", 0.1542, 0.6968, 0.7178], ["O", 0.8286, 0.4935, 0.7165], ["Mg", 0.7209, 0.391, 0.7991], ["O", 0.9813, 0.4803, 0.9638], ["O", 0.3477, 0.6697, 0.9614], ["O", 0.9052, 0.1181, 0.8322], ["O", 0.1721, 0.9696, 0.9122], ["O", 0.4879, 0.9508, 0.7871], ["Mg", 0.6448, 0.6792, 0.8933], ["O", 0.8977, 0.3877, 0.8441], ["Mg", 0.2101, 0.9247, 0.7973], ["O", 0.8072, 0.1652, 0.665], ["O", 0.8332, 0.8762, 0.7878], ["Mg", 0.4089, 0.2382, 0.8549], ["Mg", 0.7507, 0.3822, 0.8712], ["O", 0.3602, 0.8583, 0.9105], ["Ta", 0.8362, 0.0249, 0.9332], ["O", 0.5169, 0.6651, 0.7977], ["Mg", 0.5071, 0.8291, 0.9359], ["Mg", 0.7687, 0.0034, 0.8668], ["Ta", 0.0967, 0.1203, 0.6947], ["Mg", 0.3647, 0.7427, 0.7935], ["O", 0.6758, 0.9778, 0.9097], ["O", 0.9595, 0.1256, 0.9006], ["O", 0.9941, 0.9986, 0.6611], ["Ta", 0.6783, 0.5024, 0.6986], ["O", 0.7084, 0.7903, 0.8539], ["O", 0.1558, 0.3156, 0.6673], ["O", 0.1741, 0.8367, 0.6669], ["O", 0.3398, 0.6529, 0.8375], ["O", 0.497, 0.0136, 0.6684], ["O", 0.4388, 0.4315, 0.8437], ["Mg", 0.0156, 0.758, 0.6971], ["Ta", 0.3014, 0.687, 0.8784], ["O", 0.3435, 0.6613, 0.6665], ["O", 0.6643, 0.8482, 0.6675], ["Mg", 0.2852, 0.4988, 0.9337], ["O", 0.1861, 0.7483, 0.782], ["O", 0.4562, 0.1736, 0.9084], ["Ta", 0.7061, 0.7281, 0.8136], ["O", 0.2048, 0.0798, 0.7764], ["O", 0.1509, 0.3639, 0.832], ["O", 0.3374, 0.5385, 0.7197], ["O", 0.4906, 0.4839, 0.9619], ["Mg", 0.8546, 0.843, 0.7436], ["O", 0.9387, 0.1361, 0.7064], ["Mg", 0.1421, 0.2756, 0.8796], ["O", 0.9396, 0.711, 0.7519], ["O", 0.669, 0.8623, 0.9636], ["O", 0.3469, 0.0339, 0.8325], ["Mg", 0.486, 0.1782, 0.691]]}, "structure_after_r2scan": {"lattice_angstrom": [[9.228, 5.328, 0.0], [-9.228, 5.328, 0.0], [0.0, 0.0, 43.57]], "sites_fractional": [["Si", 0.0004, 0.4976, 0.6293], ["Si", 0.1686, 0.8334, 0.6298], ["Si", 0.9978, 0.9978, 0.6253], ["Si", 0.1646, 0.3304, 0.6303], ["Si", 0.3363, 0.6663, 0.6286], ["Si", 0.3242, 0.163, 0.63], ["Si", 0.5013, 0.5025, 0.6293], ["Si", 0.6685, 0.8369, 0.6289], ["Si", 0.4968, 0.0016, 0.6304], ["Si", 0.6642, 0.3335, 0.6284], ["Si", 0.8336, 0.6656, 0.629], ["Si", 0.831, 0.1676, 0.6282], ["C", 0.1679, 0.6654, 0.6152], ["C", 0.3319, 0.0009, 0.6149], ["C", 0.1647, 0.1669, 0.6137], ["C", 0.3334, 0.4986, 0.6151], ["C", 0.5006, 0.8356, 0.6154], ["C", 0.496, 0.3325, 0.6158], ["C", 0.6678, 0.6689, 0.6151], ["C", 0.831, 0.0009, 0.6138], ["C", 0.6636, 0.1669, 0.6147], ["C", 0.8331, 0.4987, 0.6148], ["C", 0.9999, 0.83, 0.6142], ["C", 0.9994, 0.3324, 0.6147], ["Si", 0.1669, 0.6663, 0.5716], ["Si", 0.333, 0.0002, 0.5716], ["Si", 0.167, 0.1673, 0.5709], ["Si", 0.3332, 0.4993, 0.5715], ["Si", 0.5, 0.834, 0.5715], ["Si", 0.4986, 0.3328, 0.5717], ["Si", 0.667, 0.6673, 0.5714], ["Si", 0.8323, 0.0001, 0.5707], ["Si", 0.6657, 0.1667, 0.5713], ["Si", 0.8335, 0.4995, 0.5713], ["Si", 0.0001, 0.832, 0.5711], ["Si", 0.0001, 0.3332, 0.5714], ["C", 0.1667, 0.5, 0.5569], ["C", 0.3333, 0.8333, 0.5569], ["C", 0.1667, 1.0, 0.5569], ["C", 0.3333, 0.3333, 0.5569], ["C", 0.5, 0.6667, 0.5569], ["C", 0.5, 0.1667, 0.5569], ["C", 0.6667, 0.5, 0.5569], ["C", 0.8333, 0.8333, 0.5569], ["C", 0.6667, 1.0, 0.5569], ["C", 0.8333, 0.3333, 0.5569], ["C", 0.0, 0.6667, 0.5569], ["C", 0.0, 0.1667, 0.5569], ["Si", 0.1667, 0.5, 0.5134], ["Si", 0.3333, 0.8333, 0.5134], ["Si", 0.1667, 1.0, 0.5134], ["Si", 0.3333, 0.3333, 0.5134], ["Si", 0.5, 0.6667, 0.5134], ["Si", 0.5, 0.1667, 0.5134], ["Si", 0.6667, 0.5, 0.5134], ["Si", 0.8333, 0.8333, 0.5134], ["Si", 0.6667, 1.0, 0.5134], ["Si", 0.8333, 0.3333, 0.5134], ["Si", 0.0, 0.6667, 0.5134], ["Si", 0.0, 0.1667, 0.5134], ["C", 0.1667, 0.6667, 0.4989], ["C", 0.3333, 0.0, 0.4989], ["C", 0.1667, 0.1667, 0.4989], ["C", 0.3333, 0.5, 0.4989], ["C", 0.5, 0.8333, 0.4989], ["C", 0.5, 0.3333, 0.4989], ["C", 0.6667, 0.6667, 0.4989], ["C", 0.8333, 0.0, 0.4989], ["C", 0.6667, 0.1667, 0.4989], ["C", 0.8333, 0.5, 0.4989], ["C", 0.0, 0.8333, 0.4989], ["C", 0.0, 0.3333, 0.4989], ["Si", 0.1667, 0.6667, 0.4556], ["Si", 0.3333, 0.0, 0.4556], ["Si", 0.1667, 0.1667, 0.4556], ["Si", 0.3333, 0.5, 0.4556], ["Si", 0.5, 0.8333, 0.4556], ["Si", 0.5, 0.3333, 0.4556], ["Si", 0.6667, 0.6667, 0.4556], ["Si", 0.8333, 0.0, 0.4556], ["Si", 0.6667, 0.1667, 0.4556], ["Si", 0.8333, 0.5, 0.4556], ["Si", 0.0, 0.8333, 0.4556], ["Si", 0.0, 0.3333, 0.4556], ["C", 1.0, 0.5, 0.4413], ["C", 0.1667, 0.8333, 0.4413], ["C", 0.0, 0.0, 0.4413], ["C", 0.1667, 0.3333, 0.4413], ["C", 0.3333, 0.6667, 0.4413], ["C", 0.3333, 0.1667, 0.4413], ["C", 0.5, 0.5, 0.4413], ["C", 0.6667, 0.8333, 0.4413], ["C", 0.5, 1.0, 0.4413], ["C", 0.6667, 0.3333, 0.4413], ["C", 0.8333, 0.6667, 0.4413], ["C", 0.8333, 0.1667, 0.4413], ["Si", 1.0, 0.5, 0.3978], ["Si", 0.1667, 0.8333, 0.3978], ["Si", 0.0, 0.0, 0.3978], ["Si", 0.1667, 0.3333, 0.3978], ["Si", 0.3333, 0.6667, 0.3978], ["Si", 0.3333, 0.1667, 0.3978], ["Si", 0.5, 0.5, 0.3978], ["Si", 0.6667, 0.8333, 0.3978], ["Si", 0.5, 1.0, 0.3978], ["Si", 0.6667, 0.3333, 0.3978], ["Si", 0.8333, 0.6667, 0.3978], ["Si", 0.8333, 0.1667, 0.3978], ["C", 0.1667, 0.6667, 0.3833], ["C", 0.3333, 0.0, 0.3833], ["C", 0.1667, 0.1667, 0.3833], ["C", 0.3333, 0.5, 0.3833], ["C", 0.5, 0.8333, 0.3833], ["C", 0.5, 0.3333, 0.3833], ["C", 0.6667, 0.6667, 0.3833], ["C", 0.8333, 0.0, 0.3833], ["C", 0.6667, 0.1667, 0.3833], ["C", 0.8333, 0.5, 0.3833], ["C", 0.0, 0.8333, 0.3833], ["C", 0.0, 0.3333, 0.3833], ["H", 0.1667, 0.6667, 0.3588], ["H", 0.3333, 0.0, 0.3588], ["H", 0.1667, 0.1667, 0.3588], ["H", 0.3333, 0.5, 0.3588], ["H", 0.5, 0.8333, 0.3588], ["H", 0.5, 0.3333, 0.3588], ["H", 0.6667, 0.6667, 0.3588], ["H", 0.8333, 0.0, 0.3588], ["H", 0.6667, 0.1667, 0.3588], ["H", 0.8333, 0.5, 0.3588], ["H", 0.0, 0.8333, 0.3588], ["H", 0.0, 0.3333, 0.3588], ["Si", 0.9984, 0.4958, 0.0012], ["Si", 0.1676, 0.835, 0.9997], ["Si", 0.9999, 0.9974, 0.9993], ["Si", 0.1672, 0.3344, 0.9982], ["Si", 0.3364, 0.6658, 0.9986], ["Si", 0.3359, 0.1673, 0.0002], ["Si", 0.4975, 0.4985, 0.0004], ["Si", 0.6686, 0.838, 0.0003], ["Si", 0.4993, 0.9982, 0.001], ["Si", 0.6652, 0.3351, 0.0009], ["Si", 0.8363, 0.667, 0.0002], ["Si", 0.8371, 0.1667, 0.0003], ["C", 0.1674, 0.6666, 0.0128], ["C", 0.3337, 0.0002, 0.0146], ["C", 0.1673, 0.1655, 0.0128], ["C", 0.3335, 0.4999, 0.0145], ["C", 0.5, 0.8331, 0.0148], ["C", 0.4995, 0.3334, 0.015], ["C", 0.6675, 0.6672, 0.0129], ["C", 0.8365, 0.0007, 0.015], ["C", 0.6677, 0.1674, 0.0133], ["C", 0.8328, 0.4997, 0.0151], ["C", 0.0012, 0.8332, 0.0144], ["C", 0.0011, 0.3324, 0.0149], ["Si", 0.167, 0.6667, 0.0571], ["Si", 0.3329, 0.9998, 0.0579], ["Si", 0.1666, 0.1664, 0.057], ["Si", 0.3331, 0.5, 0.0575], ["Si", 0.4997, 0.8328, 0.0578], ["Si", 0.4995, 0.3332, 0.0581], ["Si", 0.6666, 0.6667, 0.0572], ["Si", 0.8343, 0.0002, 0.0578], ["Si", 0.667, 0.1668, 0.0575], ["Si", 0.833, 0.4999, 0.0581], ["Si", 0.0002, 0.8334, 0.0577], ["Si", 0.0004, 0.3329, 0.0578], ["C", 0.1667, 0.5, 0.0721], ["C", 0.3333, 0.8333, 0.0721], ["C", 0.1667, 1.0, 0.0721], ["C", 0.3333, 0.3333, 0.0721], ["C", 0.5, 0.6667, 0.0721], ["C", 0.5, 0.1667, 0.0721], ["C", 0.6667, 0.5, 0.0721], ["C", 0.8333, 0.8333, 0.0721], ["C", 0.6667, 1.0, 0.0721], ["C", 0.8333, 0.3333, 0.0721], ["C", 0.0, 0.6667, 0.0721], ["C", 0.0, 0.1667, 0.0721], ["Si", 0.1667, 0.5, 0.1156], ["Si", 0.3333, 0.8333, 0.1156], ["Si", 0.1667, 1.0, 0.1156], ["Si", 0.3333, 0.3333, 0.1156], ["Si", 0.5, 0.6667, 0.1156], ["Si", 0.5, 0.1667, 0.1156], ["Si", 0.6667, 0.5, 0.1156], ["Si", 0.8333, 0.8333, 0.1156], ["Si", 0.6667, 1.0, 0.1156], ["Si", 0.8333, 0.3333, 0.1156], ["Si", 0.0, 0.6667, 0.1156], ["Si", 0.0, 0.1667, 0.1156], ["C", 0.1667, 0.6667, 0.1301], ["C", 0.3333, 0.0, 0.1301], ["C", 0.1667, 0.1667, 0.1301], ["C", 0.3333, 0.5, 0.1301], ["C", 0.5, 0.8333, 0.1301], ["C", 0.5, 0.3333, 0.1301], ["C", 0.6667, 0.6667, 0.1301], ["C", 0.8333, 0.0, 0.1301], ["C", 0.6667, 0.1667, 0.1301], ["C", 0.8333, 0.5, 0.1301], ["C", 0.0, 0.8333, 0.1301], ["C", 0.0, 0.3333, 0.1301], ["Si", 0.1667, 0.6667, 0.1734], ["Si", 0.3333, 0.0, 0.1734], ["Si", 0.1667, 0.1667, 0.1734], ["Si", 0.3333, 0.5, 0.1734], ["Si", 0.5, 0.8333, 0.1734], ["Si", 0.5, 0.3333, 0.1734], ["Si", 0.6667, 0.6667, 0.1734], ["Si", 0.8333, 0.0, 0.1734], ["Si", 0.6667, 0.1667, 0.1734], ["Si", 0.8333, 0.5, 0.1734], ["Si", 0.0, 0.8333, 0.1734], ["Si", 0.0, 0.3333, 0.1734], ["C", 1.0, 0.5, 0.1877], ["C", 0.1667, 0.8333, 0.1877], ["C", 0.0, 0.0, 0.1877], ["C", 0.1667, 0.3333, 0.1877], ["C", 0.3333, 0.6667, 0.1877], ["C", 0.3333, 0.1667, 0.1877], ["C", 0.5, 0.5, 0.1877], ["C", 0.6667, 0.8333, 0.1877], ["C", 0.5, 1.0, 0.1877], ["C", 0.6667, 0.3333, 0.1877], ["C", 0.8333, 0.6667, 0.1877], ["C", 0.8333, 0.1667, 0.1877], ["Si", 1.0, 0.5, 0.2312], ["Si", 0.1667, 0.8333, 0.2312], ["Si", 0.0, 0.0, 0.2312], ["Si", 0.1667, 0.3333, 0.2312], ["Si", 0.3333, 0.6667, 0.2312], ["Si", 0.3333, 0.1667, 0.2312], ["Si", 0.5, 0.5, 0.2312], ["Si", 0.6667, 0.8333, 0.2312], ["Si", 0.5, 1.0, 0.2312], ["Si", 0.6667, 0.3333, 0.2312], ["Si", 0.8333, 0.6667, 0.2312], ["Si", 0.8333, 0.1667, 0.2312], ["C", 0.1667, 0.6667, 0.2456], ["C", 0.3333, 0.0, 0.2456], ["C", 0.1667, 0.1667, 0.2456], ["C", 0.3333, 0.5, 0.2456], ["C", 0.5, 0.8333, 0.2456], ["C", 0.5, 0.3333, 0.2456], ["C", 0.6667, 0.6667, 0.2456], ["C", 0.8333, 0.0, 0.2456], ["C", 0.6667, 0.1667, 0.2456], ["C", 0.8333, 0.5, 0.2456], ["C", 0.0, 0.8333, 0.2456], ["C", 0.0, 0.3333, 0.2456], ["H", 0.1667, 0.6667, 0.2702], ["H", 0.3333, 0.0, 0.2702], ["H", 0.1667, 0.1667, 0.2702], ["H", 0.3333, 0.5, 0.2702], ["H", 0.5, 0.8333, 0.2702], ["H", 0.5, 0.3333, 0.2702], ["H", 0.6667, 0.6667, 0.2702], ["H", 0.8333, 0.0, 0.2702], ["H", 0.6667, 0.1667, 0.2702], ["H", 0.8333, 0.5, 0.2702], ["H", 0.0, 0.8333, 0.2702], ["H", 0.0, 0.3333, 0.2702], ["O", 0.043, 0.9344, 0.7177], ["Ta", 0.3833, 0.1937, 0.7544], ["O", 0.0566, 0.4057, 0.7282], ["Ta", 0.7436, 0.0141, 0.7003], ["O", 0.208, 0.7784, 0.8639], ["Mg", 0.3316, 0.8673, 0.6997], ["O", 0.8101, 0.8226, 0.9205], ["O", 0.7626, 0.9376, 0.7374], ["O", 0.6611, 0.3516, 0.9627], ["O", 0.2195, 0.1247, 0.8632], ["O", 0.3548, 0.3586, 0.7786], ["O", 0.7061, 0.1474, 0.7204], ["Ta", 0.1873, 0.3666, 0.751], ["O", 0.9453, 0.438, 0.7831], ["O", 0.3051, 0.1542, 0.6681], ["O", 0.6548, 0.4847, 0.9106], ["Ta", 0.9834, 0.8184, 0.9284], ["Ta", 0.5583, 0.0688, 0.8217], ["O", 0.4709, 0.6804, 0.9016], ["O", 0.2419, 0.2424, 0.7274], ["O", 0.1721, 0.8571, 0.9615], ["O", 0.754, 0.1781, 0.7983], ["O", 0.9863, 0.9778, 0.961], ["O", 0.5375, 0.2286, 0.7798], ["O", 0.5999, 0.974, 0.85], ["Ta", 0.4778, 0.3454, 0.9313], ["O", 0.8136, 0.3377, 0.9085], ["O", 0.2476, 0.5212, 0.7791], ["Mg", 0.0289, 0.038, 0.801], ["O", 0.9663, 0.8219, 0.8817], ["O", 0.5228, 0.5233, 0.6676], ["O", 0.5309, 0.3428, 0.7199], ["O", 0.7515, 0.5572, 0.8134], ["O", 0.6244, 0.2635, 0.8407], ["Mg", 0.8721, 0.3317, 0.6988], ["O", 0.6542, 0.3375, 0.6668], ["O", 0.9733, 0.643, 0.9154], ["O", 0.1691, 0.3406, 0.9619], ["Ta", 0.5015, 0.6693, 0.6979], ["O", 0.5154, 0.8402, 0.7129], ["Mg", 0.1771, 0.5067, 0.6905], ["Ta", 0.3509, 0.9968, 0.9328], ["O", 0.831, 0.6493, 0.6668], ["O", 0.045, 0.2205, 0.7767], ["O", 0.3386, 0.3563, 0.909], ["O", 0.0052, 0.4956, 0.6673], ["Ta", 0.8373, 0.4715, 0.9363], ["O", 0.0615, 0.8895, 0.8234], ["Ta", 0.0597, 0.6077, 0.7576], ["Ta", 0.3582, 0.4624, 0.816], ["Ta", 0.1429, 0.9187, 0.8621], ["O", 0.4839, 0.9898, 0.963], ["O", 0.1867, 0.5116, 0.8944], ["Ta", 0.9616, 0.2818, 0.8142], ["O", 0.3734, 0.0528, 0.726], ["O", 0.8557, 0.6649, 0.9624], ["O", 0.359, 0.1705, 0.9618], ["Mg", 0.6811, 0.0444, 0.7619], ["O", 0.6638, 0.6544, 0.7172], ["O", 0.8444, 0.1595, 0.9628], ["O", 0.1643, 0.6802, 0.7182], ["O", 0.838, 0.4959, 0.714], ["Mg", 0.735, 0.3758, 0.798], ["O", 0.9748, 0.4762, 0.9638], ["O", 0.3511, 0.6684, 0.9615], ["O", 0.917, 0.1019, 0.8319], ["O", 0.1767, 0.9649, 0.9125], ["O", 0.5071, 0.9363, 0.7873], ["Mg", 0.6513, 0.6719, 0.8945], ["O", 0.9293, 0.38, 0.8439], ["Mg", 0.2232, 0.9138, 0.7977], ["O", 0.817, 0.1659, 0.6657], ["O", 0.8426, 0.8582, 0.7881], ["Mg", 0.4281, 0.2231, 0.855], ["Mg", 0.7813, 0.3759, 0.8681], ["O", 0.3693, 0.8589, 0.9104], ["Ta", 0.842, 0.025, 0.9333], ["O", 0.5329, 0.6483, 0.7984], ["Mg", 0.5126, 0.8276, 0.9362], ["Mg", 0.7806, 0.9882, 0.8668], ["Ta", 0.1099, 0.0999, 0.6956], ["Mg", 0.3827, 0.7287, 0.7938], ["O", 0.6832, 0.9765, 0.9095], ["O", 0.9681, 0.1183, 0.9004], ["O", 0.994, 0.9918, 0.662], ["Ta", 0.6775, 0.4955, 0.6975], ["O", 0.7179, 0.7749, 0.8543], ["O", 0.164, 0.3279, 0.6676], ["O", 0.1728, 0.8279, 0.6669], ["O", 0.3505, 0.6358, 0.8377], ["O", 0.4913, 0.0078, 0.6679], ["O", 0.4544, 0.4151, 0.8435], ["Mg", 0.0111, 0.6762, 0.6901], ["Ta", 0.3157, 0.6841, 0.878], ["O", 0.3502, 0.6606, 0.6668], ["O", 0.6707, 0.8453, 0.6677], ["Mg", 0.2855, 0.4956, 0.9343], ["O", 0.2061, 0.739, 0.7834], ["O", 0.461, 0.1725, 0.9087], ["Ta", 0.7213, 0.7106, 0.8146], ["O", 0.2178, 0.0691, 0.777], ["O", 0.1668, 0.3439, 0.8323], ["O", 0.3471, 0.5314, 0.7199], ["O", 0.4863, 0.4791, 0.9625], ["Mg", 0.866, 0.8213, 0.7439], ["O", 0.9572, 0.1316, 0.7067], ["Mg", 0.1538, 0.2574, 0.8794], ["O", 0.9516, 0.694, 0.7562], ["O", 0.6739, 0.8619, 0.9636], ["O", 0.3643, 0.024, 0.8318], ["Mg", 0.4853, 0.1698, 0.69]]}, "definitions": "The barrier for holes is the channel's valence edge less the insulator's, and that for electrons is the insulator's conduction edge less the channel's. By our own rule, the glass's valence edge passes over one filled level for every 20 anions, which in oxides usually puts it 0.2 to 0.7 eV under the highest, and with nitrogen can put it further. Its conduction edge passes over up to as many empty levels that are spread over fewer than ten atoms.", "run_times": ["r²SCAN and HSE06 on the channel's crystal (8 atoms): 8 s on 16 vCPUs (Intel Xeon).", "melt, quench and vibrations of the glass with PET-MAD, 6 runs (110 atoms): 1,496 to 3,610 s each on 4 vCPUs (AMD EPYC).", "r²SCAN relaxation of the glass in the DFT code, 6 runs (110 atoms): 138 to 618 s each on 16 vCPUs (AMD EPYC, Intel Xeon).", "levels of the glass in the DFT code, once with HSE06 and twice with dielectric-dependent PBE0, 6 runs (110 atoms): 251 to 332 s each on 16 vCPUs (AMD EPYC).", "melt and quench of the insulator on the channel with PET-MAD, 10 runs (279 atoms): 734 to 1,786 s each on 16 vCPUs (AMD EPYC, Intel Xeon).", "r²SCAN relaxation of the stack in the DFT code, 10 runs (375 atoms): 192 to 468 s each on 16 vCPUs (AMD EPYC, Intel Xeon)."]}